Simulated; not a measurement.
{"formula": "ZnRh2O4", "space_group": "Fd-3m", "property": "point defect", "of": {"defect": "Li on Zn's site"}, "method": {"name": "HSE06 supercell at one k-point, with the atoms held where r²SCAN left them after a search in PBEsol, and corrected for its size", "program": "VASP 6.6.1, with our DFT code for the band gap and the permittivities, and pydefect 0.10.1 for the correction"}, "notes": ["Charges from +1 to −1 were calculated, in a supercell of 84 atoms whose images lie 10.4 Å apart. There, at one mean-value k-point, away from Γ, VASP relaxed eight defect structures with PBEsol, and then, with r²SCAN, the best at each charge that the defect held. A relaxation stops, often at its first step in the second functional, once it is predicted to gain under 4 meV more in the first or 8 meV in the second, and that gain is counted. One that runs out of steps may have up to 50 meV left. The size correction (after Kumagai and Oba) uses a static permittivity of 11.0.", "Only the nearest neighbours are listed, so longer bonds may be left out.", "In such a compound of Rh, HSE06's gap may be too wide as well as too narrow, and the levels' depths err with it.", "The remaining notes are on the crystal's structure and ground state.", "The gap of an oxide of Zn, Cd, In or tetravalent Sn in r²SCAN is often half the real one."], "caution": "Some of these results are doubtful; see the notes after them.", "values": {"host_band_gap_eV": 2.9, "stable_charges": [0, -1], "further_charges_may_be_stable": true, "transition_levels": [{"charges": "0/-1", "above_valence_band_eV": null, "below_conduction_band_eV": null}]}, "structure": {"origin_choice": 2, "cell": {"a": 8.521}, "sites": [["Zn", "8a", 0.125, 0.125, 0.125], ["Rh", "16d", 0.5, 0.5, 0.5], ["O", "32e", 0.2599, 0.2599, 0.2599]], "relaxed_in": "r²SCAN", "starting_structure": "a measured one from the Crystallography Open Database"}, "ground_state": {"method": "r²SCAN", "program": "our DFT code", "energy_above_hull_meV_per_atom": 0, "magnetic_order": "none"}, "notes_on_the_results": {"notes": ["VASP then ran HSE06 on two of the defect's structures and on the perfect cell, with the atoms held. Those are the states that were stable in r²SCAN or might become so, and the hybrid hasn't tested any other charge. The valence-band top is the perfect cell's highest level, moved by r²SCAN's step from its k-point to the true top, and the gap of 2.9 eV is HSE06's by our DFT code.", "As the Fermi level rises through the gap, the defect's charge goes from 0 to −1. (0/−1) isn't settled: at a charge of 0, the search for a trapped hole found only one that has at most a quarter of its orbital on any one atom, and whose depth this method can't give. Such a carrier can still be a small polaron that one atom shares with its neighbours. By r²SCAN or r²SCAN+rVV10, with the self-interaction taken out, most that we examined had over two thirds of their orbital on seven atoms. It isn't known whether the defect can turn positive.", "Counting from the valence-band top, the study from r²SCAN's energies, in the same gap, has (0/−1) not settled.", "At a charge of −1, it has 4 O at 2.03 Å, where Zn had 4 O at 1.99 Å.", "In HSE06 some of the charge is in a band at a charge of 0, so that state is left out.", "These further numbers aren't settled. A state at a charge of 0 isn't counted, since some of the charge is in a band. If it is counted, then by HSE06's own states, at 0 and −1, (0/−1) lies 0.32 eV above the valence-band top. The energy of a hole in a wide orbital depends on the cell. At its one k-point, the perfect crystal's highest filled level lies 0.08 eV below the valence-band top, and the hole gains up to 0.14 eV by exchange with itself."], "on_the_method": {"known_error": "Only two deep acceptors' levels were checked, which were 0.06 and 0.13 eV deeper than measured."}}, "run_times": {"this_property": ["Our DFT code, r²SCAN single point (14 atoms, 4×4×4 k-mesh): 4 s on 4 vCPUs (AMD EPYC 9R14).", "Our DFT code, HSE06 single point with band energies (14 atoms, 5×5×5 k-mesh, bands at 3 k-points): 57 s on 16 vCPUs (AMD EPYC).", "Our DFT code, r²SCAN single point with band energies (14 atoms, 5×5×5 k-mesh, bands at 4 k-points): 7 s on 4 vCPUs (AMD EPYC).", "Our DFT code, r²SCAN DFPT Γ-point phonons, permittivity and Born charges with their ground state (14 atoms, 5×5×5 k-mesh, further k-points of its own for the field's response): 37 s on 16 vCPUs (AMD EPYC).", "pydefect, finite-size charge corrections, 11 runs: 2 to 4 s each on 4 vCPUs, summing to 33 s.", "Its runs, timed or not, include those on the perfect crystal, and the semilocal search for the defect's structures."]}}